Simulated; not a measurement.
{"formula": "Li2PO2N", "space_group": "Cmc2_1", "property": "lattice thermal conductivity", "of": {"temperature_K": 300}, "method": {"name": "the phonons' Boltzmann equation with three-phonon, four-phonon and isotope scattering, and wave-like tunnelling between branches, on forces from r²SCAN", "program": "The DFT code, phono3py 4.13 and FourPhonon 1.3, with our own scripts for the force constants", "known_error": "In our test of r²SCAN near 300 K on 44 crystals that are bonded in three dimensions, it lay typically 13% above single crystals' measured values and 50% above polycrystals', and one in ten was off by a factor of 2."}, "notes": ["The conductivity is a mean over directions, for the perfect lattice as it is at 0 K, whether or not that survives to this temperature.", "The force constants were fitted to the forces in 118 randomly displaced supercells, with Born charges found by perturbation theory with r²SCAN.", "The strongest bonds set the cubic forces' share, which says little of a loosely held atom.", "The carriers' medians are weighted by the heat that each mode carries, and that of the free path needn't be the product of the other two. These medians follow whichever modes still carry the heat, so more scattering can raise them.", "Branches are counted from the lowest at each wavevector.", "The phonons' mesh has 810 wavevectors, and a listed mode's share of the heat is that of all its equivalent wavevectors together. The modes nearest Γ also stand for the longer waves that the mesh misses, so their shares, and those of the lowest frequencies, depend on the mesh.", "Tunnelling between branches is in the conductivity, and is left out of the shares of the heat and of the medians.", "The crystal is taken as perfectly ordered, and any mixing of its elements on one kind of site, as in a solid solution, would usually lower the conductivity, and greatly if their masses differ widely.", "Wavevectors q are in the reciprocal axes of the conventional cell.", "The remaining notes are on the crystal's structure and ground state.", "The gap in r²SCAN is typically 20 to 30% too narrow, by our tests."], "structure": {"cell": {"a": 9.012, "b": 5.384, "c": 4.701}, "sites": [["Li", "8b", 0.1663, 0.1585, 0], ["P", "4a", 0, 0.3448, 0.498], ["O", "8b", 0.1397, 0.1931, 0.4158], ["N", "4a", 0, 0.385, 0.8423]], "relaxed_in": "r²SCAN", "starting_structure": "a calculated one from the Materials Project"}, "values": {"conductivity_W_per_m_K": 19, "conductivity_by_axis_W_per_m_K": {"a": 15, "b": 18, "c": 23}, "isotopically_pure_conductivity_W_per_m_K": 19, "conductivity_in_100_nm_grains_W_per_m_K": 11, "conductivity_by_axis_within_one_100_nm_grain_W_per_m_K": {"a": 8.8, "b": 11, "c": 15}, "frequency_below_which_heat_is_carried_in_100_nm_grains_cm-1": {"50%": 134, "90%": 324}, "percent_of_heat_by_the_lowest_three_branches_in_100_nm_grains": 72, "lattice_thermal_diffusivity_mm2_per_s": 6.9, "isochoric_heat_capacity_MJ_per_m3_K": 2.71, "heat_carriers": {"median_free_path_nm": 56, "median_speed_km_per_s": 4.4, "median_lifetime_ps": 12, "percent_of_heat_capacity_that_carries_half_the_heat": 1.4}, "frequency_below_which_heat_is_carried_cm-1": {"50%": 103, "90%": 267}, "percent_of_heat_by_frequency_cm-1": {"0 to 50": 9, "50 to 100": 38, "100 to 150": 25, "150 to 200": 13, "200 to 250": 4, "250 to 300": 3, "300 to 350": 2, "350 to 400": 1, "over 400": 4}, "percent_of_heat_by_branch": {"1": 31, "2": 28, "3": 22, "4": 4, "5": 2, "6": 2, "7 to 36": 10}, "modes_that_carry_the_most_heat": [{"branch": 1, "at": "q = (1/5, 1/9, 1/9)", "equivalent_wavevectors": 8, "frequency_cm-1": 61, "speed_km_per_s": 4.9, "lifetime_ps": 30, "percent_of_heat": 2.0}, {"branch": 3, "at": "q = (1/5, 0, 1/9)", "equivalent_wavevectors": 4, "frequency_cm-1": 86, "speed_km_per_s": 7.9, "lifetime_ps": 20, "percent_of_heat": 1.9}, {"branch": 3, "at": "q = (0, 0, 1/9)", "equivalent_wavevectors": 2, "frequency_cm-1": 75, "speed_km_per_s": 9.1, "lifetime_ps": 23, "percent_of_heat": 1.9}, {"branch": 2, "at": "q = (1/5, 1/9, 1/9)", "equivalent_wavevectors": 8, "frequency_cm-1": 66, "speed_km_per_s": 5.1, "lifetime_ps": 26, "percent_of_heat": 1.9}, {"branch": 3, "at": "q = (1/5, 1/9, 1/9)", "equivalent_wavevectors": 8, "frequency_cm-1": 103, "speed_km_per_s": 7.9, "lifetime_ps": 11, "percent_of_heat": 1.8}, {"branch": 2, "at": "q = (1/5, 0, 0)", "equivalent_wavevectors": 2, "frequency_cm-1": 33, "speed_km_per_s": 4.4, "lifetime_ps": 92, "percent_of_heat": 1.6}, {"branch": 2, "at": "q = (0, 1/9, 1/9)", "equivalent_wavevectors": 4, "frequency_cm-1": 57, "speed_km_per_s": 5.3, "lifetime_ps": 36, "percent_of_heat": 1.6}, {"branch": 3, "at": "q = (0, 1/9, 0)", "equivalent_wavevectors": 2, "frequency_cm-1": 58, "speed_km_per_s": 8.2, "lifetime_ps": 29, "percent_of_heat": 1.6}], "heat_capacity_weighted_anharmonic_linewidth_percent_of_frequency": 1.0, "cubic_forces_at_classical_thermal_displacements_percent_of_harmonic": 15, "four_phonon_percent_of_heat_carrying_phonons_scattering": 5, "tunnelling_percent_of_conductivity": 2}, "ground_state": {"method": "r²SCAN", "program": "dft", "energy_above_hull_meV_per_atom": 0, "magnetic_order": "none"}, "notes_on_the_results": {"notes": ["The conductivity would be 6% higher without four-phonon scattering, and 1% lower in the relaxation-time approximation.", "Our own correction for the longest sound waves, which phono3py's mesh samples poorly, gives 12% of the conductivity.", "The grains' walls are taken to scatter every phonon. The conductivity in grains includes 0.39 W/(m K) of tunnelling, which was calculated again with the walls' scattering added to the modes' widths. The values by axis within one grain include tunnelling.", "By the fitted force constants, the lowest optical mode at Γ is 203 cm⁻¹, with 64% of its kinetic energy on O, 16% on P and 12% on Li; and the lowest mode of the waves that double the cell, at the zone-boundary point q = (1, 0, 0), is 116 cm⁻¹, moving the atoms mostly along b, with 40% of its kinetic energy on P, 33% on O and 18% on N. A mode can be low because its atoms are heavy, so these shares needn't show which atom is held most loosely.", "A separate calculation of its harmonic spectrum, by frozen waves, found no imaginary mode at its own wavevectors."]}, "run_times": {"this_property": ["Drawing of randomly displaced supercells: 3 s on 4 vCPUs (AMD EPYC).", "r²SCAN single point, 48 runs: from 6 s (36 atoms, 24 k-points) to 11 s (60 atoms, 12 k-points) on 16 vCPUs, summing to 6.7 min.", "r²SCAN single point, 74 runs: from 8 s (36 atoms, 2×2×2 k-mesh) to 22 s (48 atoms, 12 k-points) on 4 vCPUs (AMD EPYC), summing to 16 min.", "r²SCAN DFPT permittivity and Born charges with their ground state (12 atoms, 96 k-points, further k-points of its own for the field's response): 7 s on 16 vCPUs (AMD EPYC).", "phono3py and FourPhonon, phonon Boltzmann transport with three-phonon scattering and randomly sampled four-phonon processes, after a fit of force constants to given forces (12 atoms, 810 three-phonon q-points): 6.1 min on 16 vCPUs (AMD EPYC).", "Together these used 4.5 vCPU-hours."]}}